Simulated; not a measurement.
{"formula": "NaGaSeS", "space_group": "Cc", "property": "Bader charges", "method": {"name": "r²SCAN+rVV10, with Bader's analysis of the density", "program": "our DFT code", "known_error": "In our tests on over 100 crystals, our DFT code's and VASP's mean charges of an element differed by 0.01 e in the median, and by about 0.3 e at most, in perchlorates, where our DFT code's match a calculation with all the electrons."}, "notes": ["A Bader charge is not an oxidation state: in a salt it's usually smaller, and in an alloy it also counts how the atoms share the space.", "Our own script averages the atoms' charges, and gives any maximum of the density on a bond between two like atoms of a non-metal or metalloid to those atoms.", "The remaining notes are on the crystal's structure and ground state.", "The gap in r²SCAN+rVV10 is typically 20 to 30% too narrow, by our tests."], "caution": "The crystal's structure or ground state is in some doubt; see the notes after the results.", "values": {"mean_charges_e": {"Na": 0.86, "Ga": 1.22, "Se": -0.99, "S": -1.09}, "mean_basin_volumes_Å3": {"Na": 10.1, "Ga": 13.3, "Se": 37.6, "S": 33.4}}, "structure": {"cell": {"a": 8.824, "b": 9.559, "c": 6.17, "beta": 133.45}, "sites": [["Na", "4a", 0, 0.1319, 0], ["Ga", "4a", -0.0178, 0.3811, 0.4254], ["Se", "4a", 0.1208, 0.155, 0.6568], ["S", "4a", 0.0728, 0.4094, 0.161]], "relaxed_in": "r²SCAN+rVV10", "starting_structure": "a calculated one, made by putting other elements into a structure from the Materials Project or the Crystallography Open Database and relaxing it with the learned potential PET-OMat"}, "ground_state": {"method": "r²SCAN+rVV10", "program": "our DFT code", "energy_above_hull_meV_per_atom": 5, "magnetic_order": "none"}, "notes_on_the_results": {"notes": ["The remaining notes are on the crystal's structure and ground state.", "The crystal's relaxation moved far from the starting structure."]}, "run_times": {"this_property": ["Our DFT code, r²SCAN+rVV10 single point with Bader charges (8 atoms, 192 k-points): 44 s on 4 vCPUs (Intel Xeon)."]}}